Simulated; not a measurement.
{"formula": "C5H6Br2N2O2", "space_group": "Pnma", "property": "band gap", "method": {"name": "HSE06, without phonons or spin–orbit coupling, but for the values that name the coupling", "program": "dft", "known_error": "In our tests on crystals of molecules or rare-gas atoms, HSE06's gap was 2 to 4.6 eV narrower than our G₀W₀'s and 3.8 narrower than one measured band gap, though 0.3 above one edge of absorption."}, "notes": ["Coordinates of k are in the reciprocal axes of the conventional cell."], "values": {"band_gap_eV": 4.29, "gap_type": "direct", "valence_top_at": "Γ", "conduction_bottom_at": "Γ", "least_direct_gap_eV": 4.29, "band_gap_with_spin_orbit_eV": 4.29}, "structure": {"cell": {"a": 7.877, "b": 7.482, "c": 13.182}, "sites": [["C", "4c", 0.1316, 0.25, 0.0575], ["C", "4c", 0.2993, 0.25, 0.1174], ["C", "4c", 0.3533, 0.25, 0.9402], ["C", "8d", 0.1867, 0.5821, 0.6817], ["H", "8d", 0.0678, 0.5862, 0.7239], ["H", "8d", 0.1894, 0.0387, 0.6357], ["H", "8d", 0.2101, 0.0784, 0.2367], ["O", "4c", 0.4201, 0.25, 0.8576], ["O", "4c", 0.4906, 0.25, 0.4053], ["N", "4c", 0.1746, 0.25, 0.9575], ["N", "4c", 0.4229, 0.25, 0.0338], ["Br", "4c", 0.0282, 0.25, 0.8487], ["Br", "4c", 0.1567, 0.25, 0.4473]], "relaxed_in": "r²SCAN+rVV10", "starting_structure": "a measured one from the Crystallography Open Database"}, "ground_state": {"method": "r²SCAN+rVV10", "program": "dft", "energy_above_hull_meV_per_atom": 344, "band_gap_eV": 3.12, "magnetic_order": "none"}, "notes_on_the_results": {"notes": ["The conduction bands are as low at the zone-boundary point k = (0, 0, 0.5), to within 0.01 eV.", "Spin–orbit coupling doesn't change the gap in r²SCAN on this structure, and so is taken not to change HSE06's.", "The remaining notes are on the crystal's structure and ground state.", "Its volume ends 8% smaller than in the measured structure from which it began. The calculation leaves out thermal and zero-point expansion."]}, "run_times": {"this_property": ["HSE06 single point with band energies (68 atoms, 8 k-points, bands at 4 k-points): 47 s on 32 vCPUs (Intel Xeon).", "r²SCAN single point, 2 runs (68 atoms): 12 s (18 k-points) and 24 s (75 k-points) on 16 vCPUs (Intel Xeon).", "r²SCAN single point with band energies, 2 runs (68 atoms, 18 k-points): 8 s (bands at 8 k-points) and 25 s (bands at 37 k-points) on 16 vCPUs.", "r²SCAN+SOC single point with band energies (68 atoms, 18 k-points, with a search for the band edges over many further k-points): 18 s on 16 vCPUs (AMD EPYC).", "Together these used 48 vCPU-minutes.", "Of these, the runs added for a study of the band edges with spin–orbit coupling (methods run: r²SCAN, r²SCAN+SOC) used 23 vCPU-minutes.", "A calculation may also rest on runs that weren't added for it."]}}